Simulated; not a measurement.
{"step": "AlClI* → AlI* + Cl*", "face": "D0₂₃-ZrAl₃(110)", "about": "Part of a network of reactions for the thermal atomic layer deposition of ZrAl3 on itself. The slab was cut from the crystal at rev-vdW-DF2's lattice (a = 4.007, c = 17.296 Å), and is 8.6 Å thick, with its lowest 57% of atoms held and Al outermost. In rev-vdW-DF2 it had the lowest surface energy of 26 endings of 5 low-index faces that aren't polar, each in its smallest cell, at chemical potentials midway between those of the film's equilibria with its two neighbouring solids. In rev-vdW-DF2's tests of this slab with Cl, CO and an adatom, a finer k-mesh than the energies' moved an energy of adsorption by up to 0.03 eV (1.9%), a wider cell (where the site was the same) by 0.01 eV (0.7%), and more held layers by 0.05 eV (3.6%), where the percentages are of those energies' mean size. The film is taken to be this form of the crystal, though it may grow in another, or be amorphous.", "method": "Plane-wave PAW DFT in our DFT code. rev-vdW-DF2 made the structures and vibrations, from starts that learned potentials proposed, and r²SCAN+rVV10, optB88-vdW and RPBE are single points on those structures. optB88-vdW is close kin to rev-vdW-DF2, so their agreement shows little, and RPBE has no dispersion, so it binds large fragments too weakly. A star marks what is adsorbed. Each fragment is alone in its cell on a clean face, where a film that grows is crowded and rough. Energies are electronic, with no zero-point energy unless they say so. The slab is Al66Zr18, with its lowest 48 atoms held, in a cell of 1.47 nm² by 25 Å, with a dipole correction. Its k-mesh is 2×2 shifted for structures and 3×3 shifted for energies, which are extrapolated from a Gaussian smearing of 0.2 eV. Each energy had a search for lower electronic states. rev-vdW-DF2's also tested for a magnet, and the other methods have spin only where it found one. Wavenumbers are with the slab held still, so by the reduced mass the stretch of a bond to one of its atoms is too low, by up to about half where that atom is much the lighter. Reactants and products are each at their lowest found, and apart, from runs that aren't among those timed here. Atoms count as bonded within 1.22 times the sum of their covalent radii plus 0.1 Å, and hollows of different stacking aren't told apart.", "search": "The learned potential PET-MAD began 18 scans and 40 guesses with the bonds half made, and refined the lowest, which it also tried at 24 other places. Another learned potential climbed from 32 copies of the lowest tops. DFT tried 3 of the lowest paths, and a lower one may exist. Moves between sites and conformers are taken to be faster than the step. One calculator jumped between all these structures, which is the likely cause of any warning on its trajectory's energy.", "known_errors": ["Against 15 barriers of small molecules on Ru, Rh, Ir and NiAl, derived from measurements (three are those of functionals that match molecular beams, one of them RPBE), the mean absolute error was 0.41 eV (46% of the mean size) in rev-vdW-DF2, 0.50 (55%) in r²SCAN+rVV10, 0.35 (39%) in optB88-vdW and 0.16 (18%) in RPBE. On average rev-vdW-DF2 put the 7 from the gas 0.56 eV (77%) too low, the 5 splittings on the surface 0.29 eV (31%) too low and the 3 recombinations 0.28 eV (22%) too high. In rev-vdW-DF2, 29 differences between them of over 0.2 eV (0.87 on average) were 58% off, and 86% had the right sign. So rev-vdW-DF2 missed our pass mark (0.2 eV and 25%, with differences under 50% off and 85% right in sign). RPBE met it. Trends between faces are barely tested. No measured case had a halogen, a precursor or a large ligand, or was on Mo or a silicide.", "In all 26 whole reactions that were checked against tabulated enthalpies (of metal halides, carbonyls and RuO₄), all four methods put the way from the gaseous precursor to the film too far uphill, by a mean 1.6 to 1.9 eV a molecule (47% to 57% of the mean size). Their spread doesn't show this error, and how it's shared among the steps is unknown.", "A random 162 steps were searched again on PET-MAD alone, about three times as hard and from another seed. In rev-vdW-DF2 its top was over 0.1 eV lower (about 14% of a typical barrier) in 24, and that much higher in 11. Only 10 of the lower ones were converged saddles that lead to the products, and those were at most 0.5 eV lower.", "As a test of the program alone, VASP made r²SCAN+rVV10 single points on the same structures for 1099 steps of smaller fragments without spin. Its barriers differed from our DFT code's by a mean 0.004 eV (0.6% of their mean size), and by at most 0.03."], "outcome": "The top is a saddle that was converged on DFT's forces, with a negative curvature along its mode. DFT relaxations from its two sides gave the structures before and after it. Those could stop at 0.05 eV/Å, so either may be a shelf and no true minimum.", "top_above_the_reactants_eV": {"rev-vdW-DF2": 0.33, "r²SCAN+rVV10": 0.36, "optB88-vdW": 0.31, "RPBE": 0.29, "range": "0.07 eV, 22% of their mean size (0.05 eV without RPBE)"}, "reaction_energy_eV": {"rev-vdW-DF2": 0.13, "r²SCAN+rVV10": 0.07, "optB88-vdW": 0.13, "RPBE": 0.06, "range": "0.07 eV, of values near zero (0.06 eV without RPBE)", "signs": "agree"}, "rates": {"about": "By transition-state theory, at kT/h over the highest in free energy of the top and the two sides, with no tunnelling, diffusion or count of equivalent paths. Where two fragments meet, a constant is per site, and is to be multiplied by both coverages. The adsorbate's atoms vibrate harmonically on a rigid slab, with imaginary modes and those under 50 cm⁻¹ raised to that, which understates the entropy of what is loosely bound.", "°C": [200, 300, 400], "forward": {"rev-vdW-DF2_zero_point_change_to_the_top_eV": -0.01, "rev-vdW-DF2_prefactor_over_the_top_at_300_°C_per_s": "3.3e+12", "log10_rate_constant_per_s": {"rev-vdW-DF2": [9.1, 9.7, 10.1], "r²SCAN+rVV10": [8.7, 9.4, 9.9], "optB88-vdW": [9.3, 9.8, 10.3], "RPBE": [9.5, 10.1, 10.4], "range": [0.8, 0.7, 0.5], "range_without_RPBE": [0.6, 0.4, 0.4]}}, "backward": {"rev-vdW-DF2_zero_point_change_to_the_top_eV": -0.01, "rev-vdW-DF2_prefactor_over_the_top_at_300_°C_per_s": "5.3e+12", "log10_rate_constant_per_s": {"rev-vdW-DF2": [10.7, 11.0, 11.3], "r²SCAN+rVV10": [9.6, 10.2, 10.6], "optB88-vdW": [10.9, 11.2, 11.4], "RPBE": [10.4, 10.8, 11.1], "range": [1.3, 1.0, 0.8], "range_without_RPBE": [1.3, 1.0, 0.8]}}}, "in_rev-vdW-DF2": {"apart": {"AlClI*": "Al to 4 Al and 1 Zr; Cl to 1 Al; I to 1 Al", "AlI*": "Al to 5 Al", "Cl*": "Cl to 2 Al"}, "along_the_path": {"before": {"eV_against_the_top_on_the_structures_mesh": -0.3, "parting_Al1–Cl2_Å": 2.26, "bonded": "Al to 4 Al and 1 Zr; Cl to 1 Al; I to 1 Al"}, "top": {"eV_against_the_top_on_the_structures_mesh": 0.0, "parting_Al1–Cl2_Å": 3.16, "bonded": "Al to 4 Al and 1 Zr; Cl to 1 Al"}, "after": {"eV_against_the_top_on_the_structures_mesh": -0.17, "parting_Al1–Cl2_Å": 3.92, "bonded": "Al to 4 Al and 1 Zr; Cl to 2 Al"}}, "at_the_top": {"bonds_to_the_slab_Å": {"Al1–Zr(s)": [2.66], "Al1–Al(s)": [2.92, 2.94, 2.96, 2.99], "Cl2–Al(s)": [2.25]}, "own_bonds_Å": {"Al1–I3": 2.5}, "bader_charge_e": -0.98, "bader_charges_e": {"Al1": 0.54, "Cl2": -0.83, "I3": -0.68}, "work_function_eV": {"clean": 4.21, "with_it": 4.58}, "d_band_centre_of_the_bonded_atoms_when_clean_eV": 1.24, "largest_move_of_a_slab_atom_Å": 0.14, "wavenumbers_cm-1": "71i 15 23 58 76 105 157 262 404", "structure_Å": "Al1 0.00 0.00 1.17; Cl2 -0.11 -2.99 2.18; I3 -0.07 0.95 3.48; Zr(s) 0.06 -0.20 -1.48; Al(s) 2.62 -0.68 0.03; Al(s) 0.65 -2.67 0.09; Al(s) -2.59 0.34 -0.30; Al(s) -0.54 2.45 -0.32"}}, "run_times": ["a search for a fragment's poses with the learned potential PET-MAD (87 atoms): 420 s on 16 vCPUs (AMD EPYC).", "a search for a step's saddles with the learned potential PET-MAD (87 atoms): 542 s on 16 vCPUs (AMD EPYC).", "rev-vdW-DF2 search for a saddle and its ends in our DFT code, with the learned potential PET-MAD choosing the steps (87 atoms): 487 s on 16 vCPUs (AMD EPYC).", "rev-vdW-DF2 relaxation of a slab in our DFT code (84 atoms): 34 s on 16 vCPUs (Intel Xeon).", "rev-vdW-DF2 single point on a slab in our DFT code, with a search for lower electronic states, 3 runs (84 to 87 atoms): 63 to 272 s each on 16 vCPUs (AMD EPYC, Intel Xeon).", "r²SCAN+rVV10 single point on a slab in our DFT code, with a search for lower electronic states, 2 runs (84 to 87 atoms): 99 to 488 s each on 16 vCPUs (AMD EPYC, Intel Xeon).", "optB88-vdW single point on a slab in our DFT code, with a search for lower electronic states, 2 runs (84 to 87 atoms): 40 to 56 s each on 16 vCPUs (AMD EPYC).", "RPBE single point on a slab in our DFT code, with a search for lower electronic states, 2 runs (84 to 87 atoms): 31 s each on 16 vCPUs (AMD EPYC).", "searches for saddles and their ends with a learned potential, and not DFT (87 atoms): 13 s on one shared H100.", "rev-vdW-DF2 force constants of an adsorbate by finite differences in our DFT code (87 atoms): 180 s on 16 vCPUs (AMD EPYC)."]}